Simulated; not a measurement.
{"formula": "Ca3ZrSi2O9", "space_group": "P2_1/c", "property": "point defect", "of": {"defect": "Li on Ca's site", "site": ["Ca", "4e", 0.3646, 0.0788, 0.3871]}, "method": {"name": "HSE06 supercell at one k-point, with the atoms held where r²SCAN left them after a search in PBEsol, and corrected for its size", "program": "VASP 6.6.1, with our DFT code for the band gap and the permittivities, and pydefect 0.10.1 for the correction", "known_error": "Only two deep acceptors' levels were checked, which were 0.06 and 0.13 eV deeper than measured; it binds localised holes less deeply than our study in r²SCAN, by up to 2 eV in the widest gaps."}, "notes": ["Charges from +1 to −1 were calculated, in a supercell of 120 atoms whose images lie 12.6 Å apart. There, at one mean-value k-point, away from Γ, VASP relaxed twelve defect structures with PBEsol, and then, with r²SCAN, the best at each charge that the defect held. A relaxation stops, often at its first step in the second functional, once it is predicted to gain under 4 meV more in the first or 8 meV in the second, and that gain is counted. One that runs out of steps may have up to 50 meV left. The size correction (after Kumagai and Oba) uses a static permittivity of 10.1 to 12.6 by axis. Of three sites it is on the one that is lowest at a charge of −1, by 0.16 and 0.33 eV in PBEsol. Its other charges were started only there, and on another site its levels may differ.", "Only the nearest neighbours are listed, so longer bonds may be left out.", "The remaining notes are on the crystal's structure and ground state.", "The gap in r²SCAN is typically 20 to 30% too narrow, by our tests."], "caution": "Some of these results are doubtful; see the notes after them.", "values": {"host_band_gap_eV": 6.33, "stable_charges": [0, -1], "further_charges_may_be_stable": true, "transition_levels": [{"charges": "0/-1", "above_valence_band_eV": 0.64, "below_conduction_band_eV": 5.7}]}, "structure": {"cell": {"a": 7.374, "b": 10.181, "c": 10.425, "beta": 91.09}, "sites": [["Ca", "4e", 0.1183, 0.1721, 0.0883], ["Ca", "4e", 0.3646, 0.0788, 0.3871], ["Ca", "4e", 0.3732, 0.6955, 0.4003], ["Zr", "4e", 0.1228, 0.5643, 0.1149], ["Si", "4e", 0.1674, 0.6234, 0.6833], ["Si", "4e", 0.4017, 0.1352, 0.809], ["O", "4e", 0.0856, 0.0047, 0.2532], ["O", "4e", 0.095, 0.111, 0.511], ["O", "4e", 0.1063, 0.7363, 0.2436], ["O", "4e", 0.1418, 0.6191, 0.5308], ["O", "4e", 0.3061, 0.5002, 0.2631], ["O", "4e", 0.3425, 0.6083, 0.0154], ["O", "4e", 0.3557, 0.235, 0.2246], ["O", "4e", 0.3792, 0.1679, 0.9585], ["O", "4e", 0.3834, 0.6063, 0.7265]], "relaxed_in": "r²SCAN", "starting_structure": "a measured one from the Crystallography Open Database"}, "ground_state": {"method": "r²SCAN", "program": "our DFT code", "energy_above_hull_meV_per_atom": 0, "magnetic_order": "none"}, "notes_on_the_results": {"notes": ["VASP then ran HSE06 on three of the defect's structures and on the perfect cell, with the atoms held. Those are the states that were stable in r²SCAN or might become so, and the hybrid hasn't tested any other charge. The valence-band top is the perfect cell's highest level, moved by r²SCAN's step from its k-point to the true top, and the gap of 6.3 eV is HSE06's by our DFT code.", "As the Fermi level rises through the gap, the defect's charge goes from 0 to −1. (0/−1) lies 0.64 eV above the valence-band top and 5.70 eV below the conduction-band bottom. No positive state was found to be stable in the gap (but no starting structure put a second hole into the first one's distortion).", "Counting from the valence-band top, the study from r²SCAN's energies, in the same gap, has (0/−1) at 1.46 eV. That study's energy at a charge of 0 isn't plain r²SCAN's, whose self-interaction tends to spread a carrier. The trapped hole's energy is taken from its orbital, as calculated in the same structure without that carrier.", "At a charge of −1, it has 5 O at 2.13 to 2.30 Å, where Ca had 7 O at 2.32 to 2.69 Å (of which 2 O are now 3.04 to 3.35 Å away), and lies 0.5 Å off the site. At a charge of 0, with one unpaired electron and 69% of the atoms' spin on one O, it has 5 O at 2.15 to 2.31 Å, where Ca had 7 O at 2.32 to 2.69 Å (of which 2 O are now 3.04 to 3.33 Å away), and lies 0.6 Å off the site.", "With self-interaction taken out, the study in r²SCAN traps a hole 1.46 eV from the valence-band top, at a charge of 0. Methods can differ by half an eV or more on such a carrier, even on one structure.", "HSE06 often makes so wide a gap too narrow, by a few tenths of an eV or, in the widest, by over 2 eV, so levels may lie further from one edge or both than is given, and one just inside the true gap may be missed."]}, "run_times": {"this_property": ["Our DFT code, r²SCAN single point (60 atoms, 12 k-points): 11 s on 16 vCPUs (AMD EPYC).", "Our DFT code, HSE06 single point with band energies (60 atoms, 12 k-points, bands at 4 k-points): 5.7 min on 32 vCPUs (AMD EPYC).", "Our DFT code, r²SCAN single point with band energies (60 atoms, 36 k-points, bands at 4 k-points): 20 s on 16 vCPUs (AMD EPYC).", "Our DFT code, r²SCAN DFPT Γ-point phonons, permittivity and Born charges with their ground state (60 atoms, 12 k-points, further k-points of its own for the field's response): 5.7 min on 16 vCPUs (AMD EPYC).", "pydefect, finite-size charge corrections, 23 runs: 2 to 5 s each on 4 vCPUs, summing to 69 s.", "Its runs, timed or not, include those on the perfect crystal, and the semilocal search for the defect's structures."]}}